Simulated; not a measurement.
{"formula": "Y2Mo4O15", "space_group": "P2_1/c", "property": "relaxed structure and ground state", "method": {"name": "MS2", "program": "VASP 6.6.1", "in_general": "The crystal is relaxed with density functional theory in VASP, a plane-wave PAW code, using MS2, a meta-GGA functional, with spin. DFT starts from a learned potential's guess (PET-MAD or PET-OMat) where that lies near the starting structure, and from the starting structure too where the guess goes far. A few collinear magnetic orders are tried wherever a moment survives, and the relaxation keeps the starting symmetry unless such an order lowers it. All this is at 0 K, for perfectly ordered crystals, without zero-point energy, spin–orbit coupling, a Hubbard U or long-range dispersion forces. VASP gives the energies, forces and stresses, and our own optimiser moves the atoms and the cell, with the stress corrected for the finite cutoff. In our tests, runs on one structure settled in states up to 0.17 eV per atom apart, and volumes were up to 8% too small."}, "values": {"volume_Å3_per_atom": 15.96, "density_g_per_cm3": 3.97, "formation_energy_eV_per_atom": -2.446, "band_gap_eV": 3.61, "least_direct_gap_eV": 3.68, "magnetic_order": "none"}, "structure": {"cell": {"a": 6.815, "b": 9.6, "c": 10.617, "beta": 105.15}, "sites": [["Y", "4e", 0.2903, 0.0232, 0.7251], ["Mo", "4e", 0.1183, 0.096, 0.1549], ["Mo", "4e", 0.4192, 0.7434, 0.9895], ["O", "2a", 0, 0, 0], ["O", "4e", 0.05, 0.0287, 0.2906], ["O", "4e", 0.1109, 0.2226, 0.6469], ["O", "4e", 0.2552, 0.6354, 0.3845], ["O", "4e", 0.2815, 0.6518, 0.0819], ["O", "4e", 0.3755, 0.0558, 0.1816], ["O", "4e", 0.3814, 0.1675, 0.9009], ["O", "4e", 0.4781, 0.1271, 0.6035]], "relaxed_in": "MS2", "starting_structure": "a measured one from the Crystallography Open Database", "before_relaxation": {"space_group": "P2_1/c", "cell": {"a": 6.819, "b": 9.591, "c": 10.53, "beta": 105.59}, "sites": [["Y", "4e", 0.2874, 0.023, 0.7232], ["Mo", "4e", 0.1211, 0.0951, 0.1561], ["Mo", "4e", 0.4183, 0.7432, 0.9887], ["O", "2a", 0, 0, 0], ["O", "4e", 0.0547, 0.028, 0.2933], ["O", "4e", 0.1112, 0.2242, 0.6464], ["O", "4e", 0.2545, 0.6345, 0.3824], ["O", "4e", 0.2776, 0.6528, 0.0796], ["O", "4e", 0.3781, 0.0569, 0.1832], ["O", "4e", 0.3824, 0.1682, 0.8995], ["O", "4e", 0.4782, 0.127, 0.6028]]}}, "measured": ["Measured at an unlisted temperature: a = 6.819 Å, b = 9.591 Å, c = 10.530 Å and β = 105.59° (Laufer et al., New Journal of Chemistry, 2013; COD 7054112). The relaxed volume is 1.1% larger. In the measured cell, the relaxed fractional coordinates put every atom within 0.04 Å of its measured place."], "notes_on_the_results": {"notes": ["Relaxed Y₂Mo₄O₁₅: space group P2_1/c, 42 atoms in the primitive cell, 15.96 Å³ per atom, 3.97 g/cm³", "Neighbours: Y has 7 O at 2.26 to 2.36 Å. Mo1 has 5 O (4 at 1.74 to 1.87 and 1 at 2.50 Å) [MoO₄ tetrahedron, angles 103 to 117°]. Mo2 has 4 O (1 at 1.75, 2 at 1.76 and 1 at 1.79 Å) [MoO₄ tetrahedron]. O1 has 2 Mo at 1.87 Å (180° apart). O2, O3, O5, O6, O7 and O8 have 1 Mo at 1.74 to 1.76 Å and 1 Y at 2.26 to 2.36 Å. O4 has 2 Mo at 1.79 and 2.50 Å and 1 Y at 2.33 Å. The shortest Y–Mo distance is 3.54 Å and Mo–Mo 3.75 Å.", "Formation energy: −2.446 eV per atom, from hcp Y (space group P6_3/mmc, ferromagnetic in MS2, unlike the real metal), bcc Mo (space group Im-3m) and O₂ molecules.", "Magnetism: no moments survive from a start with parallel spins.", "Band gap (MS2): 3.61 eV, indirect, from the zone-boundary point k = (0.5, 0, 0) to Γ. The least direct gap is 3.68 eV, at the zone-boundary point k = (0.5, 0, 0). Here k is in the reciprocal axes of the conventional cell."]}, "run_times": {"this_calculation": ["The learned potential PET-MAD, first guess at the structure, which DFT may not use (42 atoms): 17 s on 4 vCPUs (AMD EPYC).", "VASP, MS2 single point, 2 runs (42 atoms): 15 min (36 k-points) and 27 min (12 k-points, spin-polarised, light settings) on 16 vCPUs (AMD EPYC).", "The learned potential PET-OMat, finite-difference Hessian to precondition DFT's relaxation (42 atoms): 16 s on 4 vCPUs (Intel Xeon).", "VASP, MS2 relaxation (42 atoms, 12 k-points, 4 steps): 19 min on 16 vCPUs (AMD EPYC).", "VASP, MS2 single point with band energies (42 atoms, 16 k-points, bands at 67 k-points): 65 min on 16 vCPUs (AMD EPYC).", "Together these used 33 vCPU-hours."]}}